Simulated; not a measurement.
{"formula": "C11H8O4", "space_group": "P-1", "property": "band gap under pressure", "method": {"name": "r²SCAN+rVV10, from cells of slightly less and more volume with the shape and atoms relaxed, at 0 K", "program": "dft", "known_error": "In our tests of r²SCAN on nine mostly stiff crystals without moments, the gap's dE/d ln V was on average 1.0 eV from the measured one and its dE/dP 7 meV per GPa, though a soft crystal's error per GPa can be many times that."}, "notes": ["Its molecules, chains or layers are only weakly bound to one another, so the modulus, and any slope per GPa, is rough.", "The remaining notes are on the crystal's structure and ground state.", "In a crystal of molecules, the gap in r²SCAN+rVV10 was typically 35 to 45% narrower than by G₀W₀ in our tests."], "values": {"gap_slope_with_pressure_meV_per_GPa": -89.3, "gap_slope_with_log_volume_eV": 1.12, "least_direct_gap_slope_with_log_volume_eV": 1.44, "hydrostatic_bulk_modulus_GPa": 12.5}, "structure": {"cell": {"a": 3.776, "b": 9.553, "c": 12.932, "alpha": 110.91, "beta": 91.16, "gamma": 93.71}, "sites": [["C", "2i", 0.0055, 0.1616, 0.2601], ["C", "2i", 0.0405, 0.7816, 0.5295], ["C", "2i", 0.124, 0.8767, 0.6473], ["C", "2i", 0.2433, 0.4372, 0.6011], ["C", "2i", 0.2945, 0.661, 0.0937], ["C", "2i", 0.313, 0.0678, 0.8639], ["C", "2i", 0.3314, 0.0068, 0.6664], ["C", "2i", 0.3687, 0.7549, 0.202], ["C", "2i", 0.3943, 0.1601, 0.9732], ["C", "2i", 0.4105, 0.7042, 0.0066], ["C", "2i", 0.4294, 0.1074, 0.775], ["H", "2i", 0.0006, 0.481, 0.6397], ["H", "2i", 0.1423, 0.5546, 0.0766], ["H", "2i", 0.2714, 0.7268, 0.271], ["H", "2i", 0.2983, 0.1276, 0.0402], ["H", "2i", 0.3482, 0.6315, 0.9212], ["H", "2i", 0.364, 0.3722, 0.6446], ["H", "2i", 0.4263, 0.5289, 0.5997], ["H", "2i", 0.4211, 0.0347, 0.5965], ["O", "2i", 0.1122, 0.9374, 0.845], ["O", "2i", 0.1555, 0.8157, 0.4536], ["O", "2i", 0.1665, 0.343, 0.4863], ["O", "2i", 0.2057, 0.2662, 0.2616]], "relaxed_in": "r²SCAN+rVV10", "starting_structure": "a measured one from the Crystallography Open Database"}, "ground_state": {"method": "r²SCAN+rVV10", "program": "dft", "energy_above_hull_meV_per_atom": 243, "band_gap_eV": 2.47, "magnetic_order": "none"}, "notes_on_the_results": {"notes": ["With 2% less and more volume (steps of 0.02 in ln V), and the shape and atoms relaxed, the pressure changes by +0.27 and −0.23 GPa, which is a bulk modulus of 12.5 GPa. Each 1% of volume changes a by 0.48%, b by 0.31% and c by 0.29%, and the angles too.", "The r²SCAN+rVV10 gap changes by −24 meV when squeezed and by +21 meV when stretched, so dE/d ln V is 1.12 eV and dE/dP is −89.3 meV per GPa.", "The least direct gap changes by −30 meV when squeezed and by +28 meV when stretched, so its dE/d ln V is 1.44 eV and its dE/dP is −115.1 meV per GPa.", "The remaining notes are on the crystal's structure and ground state.", "Its volume ends 6% smaller than in the measured structure from which it began. The calculation leaves out thermal and zero-point expansion."]}, "run_times": {"this_property": ["r²SCAN+rVV10 relaxation in a fixed cell, 11 runs (46 atoms, 108 k-points): from 30 s (4 steps) to 2.4 min (8 steps) on 16 vCPUs, summing to 11 min.", "r²SCAN+rVV10 single point with band energies, 3 runs (46 atoms, 30 k-points, bands at 48 k-points): 11 to 13 s each on 16 vCPUs, summing to 36 s.", "Together these used 3.1 vCPU-hours."]}}